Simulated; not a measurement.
{"fragment": "Ir(C2H5)(CO)3", "formula": "IrC5H5O3", "face": "IrAl(110)", "about": "Part of a network of reactions for the thermal atomic layer deposition of IrAl on itself. The slab was cut from the crystal at rev-vdW-DF2's lattice (a = 3.006 Å), and is 6.5 Å thick, with its lowest 50% of atoms held and Al and Ir outermost. In rev-vdW-DF2 it had the lowest surface energy, by only 1 to 3%, of 8 endings of 5 low-index faces that aren't polar, each in its smallest cell, at chemical potentials midway between those of the film's equilibria with its two neighbouring solids. In rev-vdW-DF2's tests of this slab with Cl, CO and an adatom, a finer k-mesh than the energies' moved an energy of adsorption by up to 0.04 eV (2.2%), a wider cell (where the site was the same) by 0.02 eV (1.0%), and more held layers by 0.08 eV (4.1%), where the percentages are of those energies' mean size.", "method": "Plane-wave PAW DFT. rev-vdW-DF2 made the structures and vibrations, from starts that learned potentials proposed, and r²SCAN+rVV10, optB88-vdW and RPBE are single points on those structures. optB88-vdW is close kin to rev-vdW-DF2, so their agreement shows little, and RPBE has no dispersion, so it binds large fragments too weakly. A star marks what is adsorbed. Each fragment is alone in its cell on a clean face, where a film that grows is crowded and rough. Energies are electronic, with no zero-point energy unless they say so. The slab is Al32Ir32, with its lowest 32 atoms held, in a cell of 1.02 nm² by 25 Å, with a dipole correction. Its k-mesh is 2×2 shifted for structures and 3×3 for energies, which are extrapolated from a Gaussian smearing of 0.2 eV. Each energy had a search for lower electronic states. rev-vdW-DF2's also tested for a magnet, and the other methods have spin only where it found one. Free molecules and solids were relaxed in rev-vdW-DF2 too, in cells and meshes of their own, and each method has one cutoff for them and the slab. Atoms count as bonded within 1.22 times the sum of their covalent radii plus 0.1 Å, and hollows of different stacking aren't told apart. Wavenumbers are with the slab held still, so by the reduced mass the stretch of a bond to one of its atoms is too low, by up to about half where that atom is much the lighter.", "search": "The learned potential PET-MAD relaxed 112 starts, which were made by docking it at random sites. It then tried 96 changes to the lowest. Another learned potential relaxed 144 more starts. DFT relaxed 5 of the proposed structures.", "known_errors": ["Against 9 binding energies of H, O and small molecules on Ru, Rh and Ir, derived from measurements, the mean absolute error was 0.33 eV (29% of the mean size) in rev-vdW-DF2, 0.49 (43%) in r²SCAN+rVV10, 0.33 (29%) in optB88-vdW and 0.29 (25%) in RPBE. In rev-vdW-DF2, all of them were too strong. RPBE's error is mostly that of NH₃ and two alkanes, which it binds too weakly or not at all. In rev-vdW-DF2, 7 differences between them of over 0.2 eV (0.61 on average) were 25% off, and 100% had the right sign. So rev-vdW-DF2 missed our pass mark (0.2 eV and 25%, with differences under 50% off and 85% right in sign). Trends between faces are barely tested. No measured case had a halogen, a precursor or a large ligand, or was on Mo or a compound.", "In all 26 whole reactions that were checked against tabulated enthalpies (of metal halides, carbonyls and RuO₄), all four methods put the way from the gaseous precursor to the film too far uphill, by a mean 1.6 to 1.9 eV a molecule (47% to 57% of the mean size). Their spread doesn't show this error, and how it's shared among the steps is unknown.", "A random 75 early fragments were searched again, about three times as hard and from another seed. In rev-vdW-DF2 that found a state over 0.1 eV lower (3% of a mean formation energy) in 6 of them, by at most 0.8 eV. The larger ones among them had had about 50 to 65 starts on PET-MAD, where later ones have 112."], "first_starts_that_became_something_else_on_PET-MAD": {"Ir(C2H5)(CO)2* + CO*": 32}, "formation_energy_eV": {"reaction": "Ir(solid) + 5 CH4(g) + 3 H2O(g) → Ir(C2H5)(CO)3* + 10.5 H2(g)", "rev-vdW-DF2": 4.88, "r²SCAN+rVV10": 5.43, "optB88-vdW": 4.59, "RPBE": 6.46, "range": "1.87 eV, 35% of their mean size (0.84 eV without RPBE)", "signs": "agree"}, "in_rev-vdW-DF2": {"bonded": "Ir to 1 Al and 2 Ir; C to 1 Ir (×2)", "bonds_to_the_slab_Å": {"Ir1–Al(s)": [2.43], "Ir1–Ir(s)": [2.83, 2.88], "C11–Ir(s)": [1.91], "C13–Ir(s)": [1.98]}, "own_bonds_Å": {"Ir1–C2": 2.13, "C2–C5": 1.52, "Ir1–C9": 1.86, "C9–O10": 1.15, "Ir1–C11": 2.34, "C11–O12": 1.17, "Ir1–C13": 2.13, "C13–O14": 1.18}, "bader_charge_e": -0.84, "bader_charges_e": {"Ir1": 0.01, "C2": -0.14, "C5": 0.03, "C9": 0.98, "O10": -1.09, "C11": 0.79, "O12": -1.08, "C13": 0.79, "O14": -1.09}, "work_function_eV": {"clean": 5.22, "with_it": 5.26}, "d_band_centre_of_the_bonded_atoms_when_clean_eV": -1.69, "largest_move_of_a_slab_atom_Å": 0.26, "wavenumbers_cm-1": "48 54 58 68 81 84 89 119 132 148 166 215 249 279 304 387 434 448 457 461 465 490 518 548 672 911 962 1016 1160 1222 1358 1400 1428 1429 1798 1868 2014 2882 2915 2947 2965 3002", "poses_and_their_eV_above_it_on_the_structures_mesh": [["Ir to 1 Al and 2 Ir; C to 1 Ir (×2)", 0.0], ["Ir to 1 Al and 2 Ir; C to 1 Ir (×2)", 0.03], ["Ir to 2 Al and 2 Ir; C to 1 Ir (×2)", 0.17]], "structure_Å": "Ir1 0.00 0.00 2.07; C2 -0.24 -1.72 3.30; H3 -1.05 -2.32 2.86; H4 -0.62 -1.32 4.25; C5 0.99 -2.59 3.51; H6 1.41 -2.94 2.55; H7 0.73 -3.49 4.10; H8 1.80 -2.06 4.05; C9 1.54 0.39 3.04; O10 2.49 0.66 3.63; C11 -2.31 -0.31 1.85; O12 -2.94 -0.25 2.84; C13 -0.39 2.09 1.92; O14 -0.64 2.79 2.84; Al(s) 0.91 -0.59 -0.10; Ir(s) -1.88 -0.49 0.01; Ir(s) -0.15 1.96 -0.04"}, "run_times": ["a search for a fragment's poses with the learned potential PET-MAD (78 atoms): 1,144 s on 16 vCPUs (Intel Xeon).", "relaxations with a learned potential, and not DFT (78 atoms): 42 s on one shared H100.", "rev-vdW-DF2 relaxation of a slab, 6 runs (64 to 78 atoms): 18 to 502 s each on 16 vCPUs (AMD EPYC, Intel Xeon).", "rev-vdW-DF2 single point on a slab, with a search for lower electronic states, 3 runs (64 to 78 atoms): 13 to 200 s each on 16 vCPUs (AMD EPYC).", "r²SCAN+rVV10 single point on a slab, with a search for lower electronic states, 2 runs (64 to 78 atoms): 79 to 136 s each on 16 vCPUs (AMD EPYC, Intel Xeon).", "optB88-vdW single point on a slab, with a search for lower electronic states, 2 runs (64 to 78 atoms): 30 to 96 s each on 16 vCPUs (AMD EPYC, Intel Xeon).", "RPBE single point on a slab, with a search for lower electronic states, 2 runs (64 to 78 atoms): 19 to 29 s each on 16 vCPUs (AMD EPYC).", "rev-vdW-DF2 force constants of an adsorbate by finite differences in the DFT code, 3 runs (78 atoms): 377 to 990 s each on 16 vCPUs (AMD EPYC, Intel Xeon)."]}